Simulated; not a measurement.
{"formula": "Rh2Sn5", "space_group": "C2/c", "property": "electric field gradients and quadrupole couplings", "method": {"name": "r²SCAN", "program": "dft", "known_error": "In our tests on 74 crystals, 83 quadrupole couplings of various elements lay typically 10% from the measured ones, and within 25% four times in five, though small ones can be far off."}, "notes": ["The gradients are for atoms at rest. Vzz is the tensor's principal value of largest size. A site's number counts its element's sites in the structure's order.", "Spin–orbit coupling is left out, which can move the gradients at and beside Sn. In our tests it moved some heavy elements' by next to nothing, and Bi's in Bi₂Se₃ by over half.", "The remaining notes are on the crystal's structure and ground state.", "r²SCAN puts grey tin, the reference for Sn, about 0.1 eV per atom too far below white tin, the metal (against the real difference in Mehl et al., arXiv:2010.07168). So a metal's formation energy can be about 0.1 eV too high for each Sn atom, as our fit to measured intermetallics also finds, with a wide scatter. That changes its energy above the hull only where elemental Sn is a competing phase."], "caution": "Some of these results are doubtful; see the notes after them.", "values": {"sites": {"Rh": {"Vzz_1e21_V_per_m2": 4.66, "asymmetry": 0.12, "Vzz_axis": "along a"}, "Sn1": {"Vzz_1e21_V_per_m2": -6.25, "asymmetry": 0.7}, "Sn2": {"Vzz_1e21_V_per_m2": -11.2, "asymmetry": 0.51}, "Sn3": {"Vzz_1e21_V_per_m2": -11.5, "asymmetry": 0.41}}}, "structure": {"cell": {"a": 13.922, "b": 6.748, "c": 6.596, "beta": 103.31}, "sites": [["Rh", "8f", 0.1102, 0.2349, 0.0996], ["Sn", "4e", 0, 0.9445, 0.25], ["Sn", "8f", 0.0894, 0.3863, 0.464], ["Sn", "8f", 0.209, 0.1156, 0.783]], "relaxed_in": "r²SCAN", "starting_structure": "a calculated one from the Alexandria database"}, "ground_state": {"method": "r²SCAN", "program": "dft", "energy_above_hull_meV_per_atom": 92, "magnetic_order": "none"}, "notes_on_the_results": {"notes": ["Among the atoms of Rh, Vzz lies along 2 different directions.", "By Löwdin's projections, Rh's d orbitals hold 8.49 electrons, and dxy + dx²−y² − (dxz + dyz)/2 − dz² is +0.06, with z along the axis of Vzz. These counts move charge from anions to cations, so they compare only between sites with like neighbours, and to about 0.03 electron. A positive imbalance makes Vzz more positive, but uneven p orbitals, which aren't counted, often outweigh it.", "At Sn1, Sn2 and Sn3, a coarser mesh of k-points may change the gradient by up to a quarter, or by 0.04 × 10²¹ V/m² where it is small."]}, "run_times": {"this_property": ["r²SCAN single point with electric field gradients, 2 runs (14 atoms): 29 s (336 k-points) and 45 s (640 k-points) on 16 vCPUs (Intel Xeon).", "r²SCAN single point (14 atoms, 336 k-points): 32 s on 16 vCPUs (Intel Xeon).", "Together these used 28 vCPU-minutes."]}}